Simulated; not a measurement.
{"formula": "Ba3Sr2Pt", "space_group": "Immm", "property": "plasma frequency and Fermi velocity", "method": {"name": "r²SCAN", "program": "The DFT code and BoltzTraP2 26.3.1", "known_error": "In our tests on 28 metals, its plasma frequencies missed the measured ones by 13% in the median and were mostly too high, most of all in the magnets Fe and FeSn, at 1.7 and 2.6 times the measured."}, "notes": ["BoltzTraP2 interpolated the bands from 702 irreducible k-points. The sums over the Fermi surface are at 300 K, without spin–orbit coupling, averaged over magnetic domains. The plasma frequency is Drude's, unscreened. All electrons are taken to have one mean free path λ, which isn't calculated. Correlations that make electrons heavier are left out.", "These are the figures of the magnetic order that is given, and can change much with that order."], "caution": "The crystal's structure or ground state is in some doubt; see the notes after the results.", "values": {"plasma_frequency_eV": 1.49, "rms_fermi_velocity_1e5_m_per_s": 2.52, "resistivity_times_mean_free_path_1e-16_ohm_m2": 63.1, "lowest_plasma_frequency_eV": 1.31, "highest_plasma_frequency_eV": 1.59, "resistivity_times_mean_free_path_along_best_axis_1e-16_ohm_m2": 56.3, "resistivity_times_mean_free_path_along_worst_axis_1e-16_ohm_m2": 74.1}, "structure": {"cell": {"a": 4.495, "b": 6.314, "c": 22.616}, "sites": [["Ba", "2a", 0, 0, 0], ["Ba", "4i", 0, 0, 0.4041], ["Sr", "4i", 0, 0, 0.2045], ["Pt", "2d", 0.5, 0, 0.5]], "relaxed_in": "r²SCAN", "starting_structure": "a calculated one from the Alexandria database"}, "ground_state": {"method": "r²SCAN", "program": "dft", "energy_above_hull_meV_per_atom": null, "magnetic_order": "antiferromagnetic"}, "notes_on_the_results": {"notes": ["The plasma frequency is 1.59 eV along c, 1.56 along b and 1.31 along a, with a root mean square of 1.49. On their own k-mesh, these sums have 0.72 states per eV and atom at the Fermi level.", "The resistivity times λ is 56.3 × 10⁻¹⁶ Ω m² along b, 61.4 along c and 74.1 along a, with a harmonic mean of 63.1.", "The remaining notes are on the crystal's structure and ground state.", "Each spin is spread over several atoms or lies between them. The spin density's absolute value adds up to 1.94 μB per formula unit, and the moments within atomic spheres, without their signs, to 0.03. The state that counts as parallel spins has a net moment of 0.66 μB per formula unit, though part of that state's own spin density is opposed, so that its absolute value adds up to 1.01. DFT often gives a metal weak moments that the real one lacks, so this one's may not be real.", "In its magnetic order, a distortion shifts atoms by up to 0.01 Å, which is averaged out in the structure that is given.", "A further run with spin–orbit coupling ended with markedly other moments than the ground state's, which may or may not be the coupling's doing."]}, "run_times": {"this_property": ["r²SCAN single point with band energies (12 atoms, 240 k-points, bands at 43 k-points, spin-polarised): 12 min on 4 vCPUs (Intel Xeon).", "r²SCAN single point with band energies, 6 runs (12 atoms, 240 k-points, spin-polarised): from 2.0 min (bands at 320 k-points) to 7.2 min (bands at 702 k-points) on 16 vCPUs (Intel Xeon), summing to 22 min.", "BoltzTraP2, band interpolation and Boltzmann transport, 4 runs (12 atoms): from 4 s (16 bands, 43 irreducible k-points) to 7 s (18 bands, 702 irreducible k-points) on 4 vCPUs (AMD EPYC), summing to 19 s.", "Together these used 6.6 vCPU-hours."]}}